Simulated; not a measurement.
{"formula": "Cr(Se2O5)(HSeO3)", "space_group": "Pnma", "property": "relaxed structure and formation energy", "method": {"name": "r²SCAN+U (U = 1 eV on Cr)", "program": "dft", "known_error": "On oxides and halides with a U in our tests, it missed measured formation enthalpies by 0.03 eV per atom and volumes by 1% on average. Its competing phases and elements may have used any of our builds. Put on one zero, their energies agreed within 0.13 meV per atom in nine of ten, but about one magnetic run in fifty ended in another state."}, "notes": ["The hull is built from a list of measured and predicted phases of these elements, in the same method. Most of those were relaxed by a learned potential and then loosely by DFT, which in a few left the potential's cell as it was.", "The energies of the metals with a U, and of O₂, F₂ and Cl₂, each have a shift that is fitted to measured formation enthalpies.", "A label such as Se1 counts that element's sites, in the structure's order.", "The formation energy is relative to Cr's fitted energy, H₂ molecules, trigonal Se and O₂'s fitted energy.", "In our tests on oxides, the gap in r²SCAN with a U missed measured ones by 0.5 eV on average, and was about as often too wide as too narrow.", "r²SCAN+U can choose the wrong magnetic order, or give one to a crystal that really has none."], "structure": {"cell": {"a": 8.852, "b": 11.273, "c": 7.598}, "sites": [["Cr", "4a", 0, 0, 0], ["H", "4c", 0.134, 0.25, 0.4469], ["Se", "4c", 0.4869, 0.25, 0.3046], ["Se", "8d", 0.2206, 0.6074, 0.2931], ["O", "4c", 0.0258, 0.25, 0.4236], ["O", "4c", 0.1852, 0.25, 0.7797], ["O", "8d", 0.0951, 0.1348, 0.1282], ["O", "8d", 0.1176, 0.0308, 0.7836], ["O", "8d", 0.1665, 0.6031, 0.0811]], "relaxed_in": "r²SCAN+U (U = 1 eV on Cr)", "before_relaxation": {"source": "a calculated one from the Materials Project", "space_group": "Pnma", "cell": {"a": 8.996, "b": 11.438, "c": 7.733}, "sites": [["Cr", "4a", 0, 0, 0], ["H", "4c", 0.1334, 0.25, 0.4448], ["Se", "4c", 0.487, 0.25, 0.3044], ["Se", "8d", 0.2181, 0.6067, 0.294], ["O", "4c", 0.0253, 0.25, 0.4241], ["O", "4c", 0.1883, 0.25, 0.786], ["O", "8d", 0.0954, 0.1343, 0.1312], ["O", "8d", 0.1199, 0.0305, 0.7841], ["O", "8d", 0.1652, 0.6047, 0.082]]}}, "values": {"formation_energy_eV_per_atom": -1.192, "energy_above_hull_meV_per_atom": 8, "band_gap_eV": 3.29, "gap_is_direct": true, "least_direct_gap_eV": 3.29, "density_g_per_cm3": 3.66, "volume_Å3_per_atom": 14.58, "magnetic_order": "antiferromagnetic", "kind_of_order_is_decided_in_this_method": true, "net_moment_μB_per_formula_unit": 0.0, "dimensions_of_bonding": 3, "is_polar": false, "nearest_neighbours_Å": {"H–O": 0.97, "Se–O": 1.67, "Cr–O": 1.98}, "neighbours": {"Cr": "6 O (4 at 1.98 and 2 at 1.99 Å) [CrO₆ octahedron]", "H": "1 O at 0.97 Å, facing 1 O at 2.57 Å (O–H···O 111°)", "Se1 and Se2": "3 O at 1.67 to 1.81 Å [SeO₃ trigonal pyramid]", "O1": "1 H at 0.97 Å and 1 Se at 1.77 Å", "O2": "2 Se at 1.81 Å (125° apart)", "O3, O4 and O5": "1 Se at 1.67 to 1.69 Å and 1 Cr at 1.98 to 1.99 Å (Se–O–Cr 120 to 122°)"}, "lowest_mixture_of_other_formulas": [{"formula": "Cr2(Se2O5)(SeO3)2", "space_group": "P2_1", "share_of_atoms": 0.523, "formation_energy_eV_per_atom": -1.319, "structure_is_by_analogy": true}, {"formula": "Cr(HSeO3)(SeO3)·2H2O", "space_group": "Pc", "share_of_atoms": 0.246, "formation_energy_eV_per_atom": -1.231, "structure_is_by_analogy": true}, {"formula": "SeO2", "space_group": "P4_2/mbc", "share_of_atoms": 0.231, "formation_energy_eV_per_atom": -0.803, "structure_is_from": "the Materials Project"}], "energy_above_that_mixture_meV_per_atom": -13}, "notes_on_the_results": {"notes": ["DFT reaches this structure both by itself and after a learned potential has taken the relaxation's first steps. No distortion of lower symmetry was looked for, except any that an order of spins or orbitals brings, so the crystal may be unstable against one.", "Through its 6 O, Cr shares corners with 6 Se. Through its 3 O, Se1 shares corners with 2 Cr. Through its 3 O, Se2 shares corners with 2 Cr and 1 Se (Se–O–Se 125°).", "The crystal lies 8 meV per atom above another structure of this formula, one from the Materials Project in space group P2_1/c. That structure has a formation energy of −1.200 eV per atom and 13.7 Å³ per atom, and is listed with 52 atoms in its primitive cell. On its own mesh of k-points, that structure's gap is 3.3 eV in r²SCAN+U (a full calculation may find another magnetic order, and a gap that differs by about 1 eV). The Materials Project or the COD lists a sample in that space group.", "Occupations of the d shells' natural orbitals, out of 1 for each spin, with U = 1 eV on Cr: Cr, majority 0.98, 0.97 × 2, 0.29 × 2 and minority 0.23 × 2, 0.09, 0.08, 0.07.", "The band gap is direct, at Γ. The valence bands are as high at the zone-boundary point k = (0, 0.5, 0), to within 0.01 eV. Here k is in the reciprocal axes of the conventional cell."]}, "run_times": {"relaxation_and_ground_state": ["The learned potential PET-OMat, first guess at the structure, which DFT may not use (52 atoms): 15 s on 4 vCPUs (AMD EPYC).", "r²SCAN+U single point, 15 runs (spin-polarised): from 11 s (52 atoms, 18 k-points, light settings) to 52 s (52 atoms, 72 k-points) on 16 vCPUs, summing to 6.2 min.", "r²SCAN+U single point (52 atoms, 18 k-points, light settings): 28 s on 4 vCPUs (AMD EPYC).", "r²SCAN+U relaxation, 2 runs (52 atoms, spin-polarised): 33 s (8 k-points, 8 steps) and 59 s (18 k-points, 9 steps) on 16 vCPUs (AMD EPYC).", "r²SCAN+U single point with band energies, 2 runs (52 atoms, 72 k-points, spin-polarised): 69 s (bands at 20 k-points) and 1.8 min (bands at 59 k-points) on 16 vCPUs (AMD EPYC).", "Together these used 2.9 vCPU-hours."]}}